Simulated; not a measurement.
{"formula": "V2NiP3", "space_group": "C2/m", "property": "altermagnetism and spin splitting", "method": {"name": "r²SCAN", "program": "dft", "known_error": "Its classing of a given order agreed with a second analysis for all 137 antiferromagnets in our tests, so it is as sure as the calculated order and structure."}, "caution": "The crystal's structure or ground state is in some doubt; see the notes after the results.", "structure": {"cell": {"a": 12.294, "b": 3.271, "c": 8.173, "beta": 103.16}, "sites": [["V", "4i", 0.173, 0, 0.8657], ["V", "4i", 0.3204, 0, 0.6328], ["Ni", "2a", 0, 0, 0], ["Ni", "2d", 0, 0.5, 0.5], ["P", "4i", 0.027, 0, 0.3025], ["P", "4i", 0.3185, 0, 0.3461], ["P", "4i", 0.3693, 0, 0.9395]], "relaxed_in": "r²SCAN", "starting_structure": "a calculated one, made by putting other elements into a structure from the Materials Project or the Crystallography Open Database and relaxing it with the learned potential PET-OMat"}, "values": {"is_altermagnet": false, "largest_spin_moment_within_a_sphere_μB": 0.87}, "ground_state": {"method": "r²SCAN", "program": "dft", "energy_above_hull_meV_per_atom": 45, "magnetic_order": "antiferromagnetic"}, "notes_on_the_results": {"notes": ["In the calculated order, spins are parallel out to 2.91 Å, and opposed in half of the V2–V2 pairs at 2.94 Å and in half of the V1–V1 pairs at 3.03 Å. An element's sites are numbered as they come in the structure. The real crystal's pattern can be another.", "It isn't an altermagnet, since a translation takes one spin's atoms to the other's, which makes the two spins' bands the same at every k-point. None of the orders that were searched is one.", "The remaining notes are on the crystal's structure and ground state.", "Only some starts reach its moments, and DFT often gives such a metal moments that the real one lacks, so this one's may not be real.", "In its magnetic order, a distortion shifts atoms by up to 0.01 Å, which is averaged out in the structure that is given."]}}